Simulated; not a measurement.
{"formula": "Ca3Ni3Ga", "space_group": "Cmcm", "property": "Bader charges", "method": {"name": "r²SCAN, with Bader's analysis of the density", "program": "our DFT code", "known_error": "In our tests on over 100 crystals, our DFT code's and VASP's mean charges of an element differed by 0.01 e in the median, and by about 0.3 e at most, in perchlorates, where our DFT code's match a calculation with all the electrons."}, "notes": ["Sites are numbered by element in the order of the structure's list, and are given only where an element's atoms differ by 0.05 e or more.", "A Bader charge is not an oxidation state: in a salt it's usually smaller, and in an alloy it also counts how the atoms share the space.", "Our own script averages the atoms' charges, and gives any maximum of the density on a bond between two like atoms of a non-metal or metalloid to those atoms.", "Electrons between the atoms, as in an electride, count as an atom's unless the density has a maximum there."], "structure": {"cell": {"a": 4.108, "b": 10.451, "c": 12.929}, "sites": [["Ca", "4c", 0, 0.0097, 0.25], ["Ca", "8f", 0, 0.276, 0.6061], ["Ni", "4c", 0, 0.3284, 0.25], ["Ni", "8f", 0, 0.4352, 0.0856], ["Ga", "4a", 0, 0, 0]], "relaxed_in": "r²SCAN", "starting_structure": "a calculated one from the Alexandria database"}, "values": {"mean_charges_e": {"Ca": 1.27, "Ni": -1.1, "Ga": -0.51}, "charges_of_unlike_sites_e": {"Ni1": -1.37, "Ni2": -0.97}, "mean_basin_volumes_Å3": {"Ca": 14.9, "Ni": 23.6, "Ga": 23.2}}, "ground_state": {"method": "r²SCAN", "program": "our DFT code", "energy_above_hull_meV_per_atom": 16, "magnetic_order": "none"}, "run_times": {"this_property": ["Our DFT code, r²SCAN single point with Bader charges (14 atoms, 324 k-points): 21 s on 16 vCPUs (AMD EPYC)."]}}